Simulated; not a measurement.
{"reaction": "Al(vinyl)Cl2 → AlHCl2 + C2H2", "what": "β-Hydride elimination from vinyl in dichloro(vinyl)aluminium, in the gas", "ligands": {"vinyl": "vinyl"}, "about": "Each species is calculated as one uncharged molecule in vacuum, in its lowest form found, whatever its form in a real solid, liquid or vapour. Molecules are chosen to fill series, and some have never been made.", "series": ["β-Hydride elimination from vinyl in M(vinyl)Cl2, in the gas", "β-Hydride elimination from X in AlCl2X, in the gas", "β-Hydride elimination from vinyl in Al(vinyl)Z2, in the gas"], "method": {"program": "The DFT code, in Gaussian basis sets, with all electrons and scalar relativity (X2C).", "structures": "Shapes, conformers and spins were searched with the learned potential OrbMol-v2. The lowest few of each spin were then relaxed in PBE0-D3(BJ), which also gave the harmonic vibrations. That used x2c-TZVPPall on C and H, and the energies' basis on other atoms.", "energies": "Single points on those structures, each with a search for lower electronic states, in x2c-TZVPPall (quadruple zeta from K on) with added diffuse functions, and with no counterpoise correction. Open shells are unrestricted, and so is a singlet where that lowers it. Each species has the spin that is lowest in ωB97M-V, which is the main method. ωB97M(2) is a double hybrid.", "CCSD(T)": "On restricted Hartree–Fock orbitals, in x2c-TZVPPall, plus MP2's change on going to x2c-QZVPPall with added diffuse functions. Hf to Hg instead have cc-pwCVTZ-PP and cc-pwCVQZ-PP, with core potentials. The valence is correlated, with any shells just under it, and the rest is frozen. It isn't extrapolated to a complete basis.", "thermal_terms": "An ideal gas at 1 bar, of rigid rotors with PBE0-D3(BJ)'s unscaled harmonic vibrations. The entropy of modes under about 100 cm⁻¹ is damped by Grimme's formula. Only one conformer counts, so entropies and free energies of floppy molecules are rough. All the methods share these terms, and the spin–orbit shift.", "charges_and_bond_orders": "Intrinsic charges and spin populations come from the DFT code's own form of intrinsic atomic orbitals, and bond orders are Wiberg–Mayer indices in similar orbitals.", "spin_orbit_coupling": "Only degenerate radicals' first-order lowering is counted, from their PBE0 orbitals, or for a free atom from the DFT code's built-in PBE atom."}, "check_against_measurements": "This kind of step is unchecked, as the check had no such case. On 16 measured enthalpies of reductive elimination (of H2, CH4, SiH4 or a halogen, mostly from groups 13 and 14), ωB97M-V is off by a mean of 11 kJ/mol (3.7%), and passes the marks that were set beforehand.", "check_of_the_search": "Of 139 random reactions that were searched again, with 2.5 times the effort and other random starts, 0 of 263 species and 2 of 32 saddles came out over 4 kJ/mol lower. The largest fall in a barrier was 41 kJ/mol (13%). The reaction enthalpies moved by a mean of 0.1 kJ/mol (0.04%). That leaves out 1 whose repeat hadn't ended.", "products_less_reactants": {"enthalpy_at_298_K_kJ_per_mol": {"ωB97M-V": 188.5, "PBE0-D3(BJ)": 208.4, "r²SCAN-D4": 200.7, "ωB97M(2)": 183.9, "CCSD(T)": 181.6}, "agreement": "The 5 values agree on its sign. They span 27 kJ/mol, or 14% of ωB97M-V's.", "its_parts_kJ_per_mol": {"ωB97M-V electronic energy": 207.6, "spin–orbit shift": 0.0, "PBE0-D3(BJ) zero-point energy": -22.0, "heating to 298 K": 2.8}, "PBE0-D3(BJ)_entropy_at_298_K_J_per_mol_K": 135, "ωB97M-V_Gibbs_energy_at_1_bar_kJ_per_mol": {"298 K": 148, "500 K": 119, "700 K": 90}, "D3(BJ)_dispersion's_part_of_PBE0's_value_kJ_per_mol": 7.7}, "barrier": {"path": "One step, in the reactant's spin, in which a hydrogen moves from the ligand's β carbon to the centre, through a four-membered ring. No other mechanism was searched, and one may be faster.", "search": "It's the lowest found in 16 tries with the learned potential OrbMol-v2, refined in PBE0-D3(BJ). It was followed downhill to both sides in PBE0-D3(BJ) too.", "check_against_measurements": "This reaction counts as unchecked, as the check had too few cases like it. A check on 9 measured activation energies (of β-hydride elimination from alkyls of B, Al and Ga, and of the decay of SiH4, Si2H6 and GeH4) missed its marks, as only 5 gave a saddle in PBE0. With ωB97M-V added for such saddles, 9 of the same cases give one, and ωB97M-V is off by a mean of 10 kJ/mol (6.3%), and most on Si2H6, whose saddle lies under its products. Its changes between like molecules are 83% off, and too few are clear for a verdict.", "from_the_separate_reactants_to_the_saddle_without_tunnelling": {"enthalpy_at_298_K_kJ_per_mol": {"ωB97M-V": 207.9, "PBE0-D3(BJ)": 208.3, "r²SCAN-D4": 197.4, "ωB97M(2)": 212.4, "CCSD(T)": 211.7}, "agreement": "The 5 values agree on its sign. They span 15 kJ/mol, or 7% of ωB97M-V's.", "its_parts_kJ_per_mol": {"ωB97M-V electronic energy": 226.1, "spin–orbit shift": 0.0, "PBE0-D3(BJ) zero-point energy": -17.6, "heating to 298 K": -0.6}, "PBE0-D3(BJ)_entropy_at_298_K_J_per_mol_K": -7, "ωB97M-V_Gibbs_energy_at_1_bar_kJ_per_mol": {"298 K": 210, "500 K": 210, "700 K": 210}, "D3(BJ)_dispersion's_part_of_PBE0's_value_kJ_per_mol": -1.4}, "saddle_in_PBE0-D3(BJ)": {"imaginary_wavenumber_cm⁻¹": 683, "breaking": [{"bond": "C–H", "length_Å": 1.847, "order": 0.21}, {"bond": "Al–C", "length_Å": 2.084, "order": 0.38}], "forming": [{"bond": "Al–H", "length_Å": 1.627, "order": 0.56}], "moving_hydrogen's_intrinsic_charge_e": -0.19, "centre's_intrinsic_charge_e": 0.94, "atoms_Å": "Al 0.000 0.000 0.000; C 0.772 -0.604 -2.006; C -0.418 -0.264 -2.024; H 1.516 -0.498 -0.319; H 1.746 -0.939 -2.296; H -1.328 -0.106 -2.570; Cl -0.149 2.045 0.456; Cl -1.135 -1.378 1.107"}}, "rates": {"method": "Transition-state theory for this one path, with no tunnelling or recrossing. It's capped where the step or its reverse would outrun the collisions of hard spheres 5 Å across. It's the forward rate alone, in the high-pressure limit, so a small molecule at a reactor's pressure can be far slower, and a surface far faster. The rates aren't checked against measurements, and an error of 10 kJ/mol changes one 8-fold at 300 °C. The methods share their entropies, whose error can be tenfold too, and isn't in the spread.", "200 °C": {"log10_of_the_rate_per_s": {"ωB97M-V": -10.2, "PBE0-D3(BJ)": -10.3, "r²SCAN-D4": -9.1, "ωB97M(2)": -10.7, "CCSD(T)": -10.6}, "spread_across_methods_in_powers_of_ten": 1.7, "in_ωB97M-V": {"set_by": "the saddle", "ΔH_kJ_per_mol": 209, "log10_of_the_prefactor_of_exp(−ΔH/RT)_per_s": 12.8}}, "300 °C": {"log10_of_the_rate_per_s": {"ωB97M-V": -6.1, "PBE0-D3(BJ)": -6.1, "r²SCAN-D4": -5.1, "ωB97M(2)": -6.5, "CCSD(T)": -6.4}, "spread_across_methods_in_powers_of_ten": 1.4, "in_ωB97M-V": {"set_by": "the saddle", "ΔH_kJ_per_mol": 209, "log10_of_the_prefactor_of_exp(−ΔH/RT)_per_s": 12.9}}, "400 °C": {"log10_of_the_rate_per_s": {"ωB97M-V": -3.2, "PBE0-D3(BJ)": -3.2, "r²SCAN-D4": -2.3, "ωB97M(2)": -3.5, "CCSD(T)": -3.5}, "spread_across_methods_in_powers_of_ten": 1.2, "in_ωB97M-V": {"set_by": "the saddle", "ΔH_kJ_per_mol": 209, "log10_of_the_prefactor_of_exp(−ΔH/RT)_per_s": 13.1}}}, "species": [{"species": "Al(vinyl)Cl2", "name": "dichloro(vinyl)aluminium", "formula": "C2H3AlCl2", "spin": "singlet", "starts_relaxed": {"by the learned potential": 32, "by DFT, until clearly higher": 3}, "in_PBE0-D3(BJ)": {"bonds_to_the_centre": [{"ligand": "vinyl", "count": 1, "distances_Å": {"Al–C": 1.916}, "bond_order": 0.83, "relaxed_force_constant_N_per_m": 267, "ligand's_intrinsic_charge_e": -0.32}, {"ligand": "Cl", "count": 2, "distances_Å": {"Al–Cl": 2.085}, "bond_order": 0.96, "relaxed_force_constant_N_per_m": 264, "ligand's_intrinsic_charge_e": -0.36}], "angles_degrees": {"C–Al–Cl": [120, 122], "Cl–Al–Cl": [118]}, "centre's_charge_e": {"intrinsic": 1.05, "Bader": 2.35}, "dipole_moment_D": 2.2, "highest_filled_level_eV": -8.55, "orbital_gap_eV": 6.89, "zero_point_energy_kJ_per_mol": 119.3, "entropy_at_298_K_J_per_mol_K": 353, "strongest_harmonic_infrared_bands_[cm⁻¹,km/mol]": [[468, 42], [601, 186], [698, 114], [1030, 28], [1441, 27]], "atoms_Å": "Al 0.000 0.000 0.000; C 1.612 -1.308 -1.939; C 0.712 -0.342 -1.746; H 1.971 -1.931 -1.125; H 2.032 -1.523 -2.918; H 0.398 0.242 -2.609; Cl -1.407 1.497 0.358; Cl 0.635 -1.154 1.620"}}, {"species": "AlHCl2", "name": "dichlorohydridoaluminium", "formula": "HAlCl2", "spin": "singlet", "starts_relaxed": {"by the learned potential": 16, "by DFT, until clearly higher": 3}, "in_PBE0-D3(BJ)": {"bonds_to_the_centre": [{"ligand": "H", "count": 1, "distances_Å": {"Al–H": 1.561}, "bond_order": 0.88, "relaxed_force_constant_N_per_m": 231, "ligand's_intrinsic_charge_e": -0.23}, {"ligand": "Cl", "count": 2, "distances_Å": {"Al–Cl": 2.081}, "bond_order": 0.97, "relaxed_force_constant_N_per_m": 269, "ligand's_intrinsic_charge_e": -0.36}], "angles_degrees": {"Cl–Al–Cl": [118], "Cl–Al–H": [121]}, "centre's_charge_e": {"intrinsic": 0.96, "Bader": 2.33}, "dipole_moment_D": 1.05, "highest_filled_level_eV": -9.34, "orbital_gap_eV": 7.85, "zero_point_energy_kJ_per_mol": 25.9, "entropy_at_298_K_J_per_mol_K": 289, "strongest_harmonic_infrared_bands_[cm⁻¹,km/mol]": [[450, 102], [481, 42], [583, 36], [655, 290], [2009, 100]], "atoms_Å": "Al 0.000 0.000 0.000; H 0.319 0.929 -1.214; Cl 1.432 -0.376 1.463; Cl -1.868 -0.896 0.199"}}, {"species": "C2H2", "name": "acetylene", "formula": "C2H2", "smiles": "C#C", "spin": "singlet"}], "run_times": ["search over shapes, conformers and spins, with the learned potential OrbMol-v2, 3 runs (4 to 8 atoms): 14 to 37 s each on 4 vCPUs (AMD EPYC).", "PBE0-D3(BJ) relaxations and vibrations, in the DFT code, 3 runs (4 to 8 atoms): 8 to 186 s each on 4 vCPUs (AMD EPYC).", "single points in four functionals, with PBE0's charges and bond orders, in the DFT code, 4 runs (4 to 8 atoms): 18 to 77 s each on 4 vCPUs (AMD EPYC).", "CCSD(T) in a triple-zeta basis, and MP2 in a quadruple-zeta one, in the DFT code, 2 runs (8 atoms): 29 to 32 s each on 8 vCPUs (AMD EPYC).", "CCSD(T) in a triple-zeta basis, and MP2 in a quadruple-zeta one, in the DFT code, 2 runs (4 atoms): 8 to 13 s each on 4 vCPUs (AMD EPYC).", "search for the saddle point, with the learned potential OrbMol-v2 (8 atoms): 169 s on 4 vCPUs (Intel Xeon).", "PBE0-D3(BJ) saddle search and vibrations, in the DFT code (8 atoms): 264 s on 4 vCPUs (AMD EPYC)."]}